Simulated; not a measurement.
{"formula": "K2MgU2Te6", "space_group": "C2/m", "property": "band gap", "method": {"name": "HSE06, without phonons or spin–orbit coupling", "program": "dft", "known_error": "We have no test on such magnets, and in our tests on four magnetic dioxides of actinides HSE06 missed the measured gap by 0.3 eV on average."}, "notes": ["The least direct gap is taken within one spin.", "HSE06's band edges were sought on its k-mesh, at points where the ground state's bands lie at or near their edges, and where its own levels pointed to a narrower gap. So a place that symmetry doesn't fix is usually taken from those bands, and is only rough.", "HSE06 with spin–orbit coupling isn't set up here for magnets.", "Spin–orbit coupling, which is left out, splits a partly filled f shell, and may change this gap markedly.", "Coordinates of k are in the reciprocal axes of the conventional cell.", "The remaining notes are on the crystal's structure and ground state.", "A partly filled 5f shell has several states in r²SCAN, and a calculation can end in one that is up to 0.1 eV per atom above the lowest, with another gap and another ranking of the magnetic orders.", "The ground state's moments on uranium are the spins alone, without the orbital moments that spin–orbit coupling brings. The real moments on uranium, and their order, may be quite different, or they may vanish.", "DFT can miss strong correlation in the 5f bands of uranium, so the real states at the Fermi level may be quite different.", "r²SCAN+rVV10 can give a metal moments that are too large, or that the real one lacks, and can choose the wrong order."], "caution": "The crystal's structure or ground state is in some doubt; see the notes after the results.", "structure": {"cell": {"a": 7.562, "b": 13.107, "c": 8.629, "beta": 107.1}, "sites": [["K", "4g", 0, 0.1678, 0], ["Mg", "2c", 0, 0, 0.5], ["U", "4h", 0, 0.3325, 0.5], ["Te", "4i", 0.2646, 0, 0.2902], ["Te", "8j", 0.2366, 0.1634, 0.708]], "relaxed_in": "r²SCAN+rVV10", "starting_structure": "a calculated one from the Alexandria database"}, "values": {"band_gap_eV": 1.4, "gap_type": "indirect, but nearly direct", "valence_top_at": "Γ", "conduction_bottom_at": "near k = (0.33, 0, −0.33)", "least_direct_gap_eV": 1.42, "least_direct_gap_at": "Γ", "band_gap_with_spin_orbit_eV": null}, "ground_state": {"method": "r²SCAN+rVV10", "program": "dft", "energy_above_hull_meV_per_atom": 44, "band_gap_eV": 0.0, "band_gap_with_spin_orbit_eV": 0.0, "magnetic_order": "ferromagnetic", "kind_of_order_is_decided_in_this_method": false}, "notes_on_the_results": {"notes": ["Both edges belong to the majority spin.", "The structure was relaxed as a metal's, since r²SCAN+rVV10 leaves it no gap.", "The remaining notes are on the crystal's structure and ground state.", "The magnetic order is undecided, since the states that were compared may fill their orbitals differently.", "The ground state's bands, in r²SCAN+rVV10, touch or overlap only slightly, and that functional can close a real gap.", "Spin–orbit coupling takes the ground state's density of states at the Fermi level from 0.15 to 0.20 per eV per atom."]}, "run_times": {"this_property": ["HSE06 single point with band energies, 2 runs (11 atoms, 36 k-points, bands at 5 k-points, spin-polarised): 19 to 27 min each on 32 vCPUs (Intel Xeon).", "PBEsol+U single point, 2 runs (11 atoms, 8 k-points, spin-polarised): 27 to 40 s each on 4 vCPUs (Intel Xeon).", "PBEsol+U search for the lowest filling of the orbitals (11 atoms, 8 k-points, spin-polarised, light settings): 57 s on 4 vCPUs (Intel Xeon).", "Together these used 25 vCPU-hours."]}}